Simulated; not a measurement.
{"material": "amorphous La₀.₉P₀.₁O₁.₆ on SiGe", "family": "amorphous insulators on silicon, germanium and other cubic channels", "design": {"channel": "SiGe", "host": "La", "guest": "P", "share": 0.1, "nitrogen": 0}, "what": "one cell of amorphous La₀.₉P₀.₁O₁.₆", "formula": "La32O58P4", "method": "Quenched from the melt with the learned potential PET-MAD, which also gave the vibrations, and relaxed with its cell in r²SCAN (our DFT code). The gap with vibrations is from one snapshot, so its difference from the gap at rest is noisy. A gap is at Γ. It passes over one filled level for every 20 anions, and up to as many empty ones that are spread over fewer than ten atoms. The optical permittivity is from r²SCAN in VASP.", "check_against_measurements": {"summary": "This method failed its check, against internal photoemission from one group on 12 channels and photoemission from seven groups on silicon. Between channels, a change in the insulator's conduction edge over the channel's valence edge was 0.68 eV off (root mean square), where 0.5 was allowed and predicting no change gives 0.70. A change of insulator was 0.69 eV off for electrons, against 0.64, and 0.87 for holes, against 0.92. Without silica, both were about twice as far off as predicting no change. Against internal photoemission, the conduction edges of insulators other than silica lay 0.5 eV too low on silicon, on average, and 0.5 eV too high on germanium. Barriers for holes were 0.7 eV too high on average, and Al₂O₃'s and HfO₂'s on silicon 0.9 to 2.3 eV too high. Nine of the alloy channels weren't compared, SiGe among them. The channel's gap, which the barrier for electrons subtracts, is unchecked, as are the density, the permittivity and the bonds.", "properties": {}}, "caveats": ["By our own rule, a cell is partly crystallised if its cations' strongest Bragg peak is over half a perfect crystal's. Glassy ones have 0.15 to 0.4 of it, and some lie between.", "The hybrid's gaps of these glasses can miss those of real films by about 2 eV either way. Silica's is 9.9 eV against a measured 8.9 (Afanas'ev and Stesmans, 2000)."], "quench_ps": 13.8, "partly_crystallised": true, "density_g_cm3": 5.902, "optical_permittivity_zz": 3.83, "gap_ev": {"r2scan": 4.243, "hse06": 5.254, "dielectric_dependent_pbe0": 6.093, "dielectric_dependent_pbe0_with_vibrations": 5.642}, "cations": {"La": {"anions_around": 6.781, "median_bond_angstrom": 2.464}, "P": {"anions_around": 4.0, "median_bond_angstrom": 1.545}}, "largest_force_left_ev_angstrom": 0.097, "structure_from_learned_potential": {"lattice_angstrom": [[11.542, 0.0, 0.0], [0.0, 11.542, 0.0], [0.0, 0.0, 11.542]], "sites_fractional": [["O", 0.7554, 0.8812, 0.6017], ["La", 0.242, 0.8095, 0.4892], ["P", 0.1324, 0.2665, 0.8962], ["O", 0.4875, 0.2276, 0.4707], ["La", 0.4315, 0.2772, 0.6839], ["La", 0.351, 0.4921, 0.0041], ["O", 0.597, 0.0705, 0.375], ["O", 0.6376, 0.778, 0.1817], ["O", 0.0764, 0.867, 0.9263], ["O", 0.4171, 0.8457, 0.6108], ["La", 0.9019, 0.3341, 0.3281], ["O", 0.0271, 0.2749, 0.9829], ["La", 0.0162, 0.9841, 0.7641], ["O", 0.3908, 0.76, 0.1108], ["La", 0.0331, 0.9459, 0.3056], ["La", 0.5318, 0.8654, 0.0227], ["La", 0.6199, 0.3497, 0.1866], ["O", 0.2394, 0.2773, 0.9742], ["La", 0.8217, 0.2086, 0.9867], ["O", 0.0184, 0.1526, 0.3248], ["P", 0.2994, 0.5294, 0.5501], ["La", 0.0202, 0.4924, 0.5863], ["O", 0.7979, 0.417, 0.0513], ["O", 0.4127, 0.8546, 0.3675], ["O", 0.5202, 0.4669, 0.3358], ["O", 0.8479, 0.1163, 0.795], ["O", 0.6303, 0.5841, 0.7266], ["O", 0.3545, 0.9612, 0.9523], ["P", 0.607, 0.169, 0.4674], ["O", 0.9254, 0.0194, 0.5599], ["La", 0.9566, 0.4835, 0.9321], ["O", 0.8121, 0.6454, 0.9336], ["O", 0.1081, 0.6098, 0.0054], ["O", 0.2559, 0.2094, 0.3409], ["O", 0.6288, 0.2519, 0.9915], ["O", 0.9447, 0.8036, 0.5292], ["O", 0.336, 0.6486, 0.8748], ["O", 0.9238, 0.9827, 0.1447], ["La", 0.7223, 0.0172, 0.2051], ["La", 0.1324, 0.208, 0.1684], ["La", 0.3404, 0.3899, 0.3205], ["La", 0.2261, 0.8561, 0.0728], ["O", 0.9677, 0.3064, 0.5299], ["O", 0.7224, 0.9814, 0.9962], ["O", 0.5755, 0.8299, 0.8193], ["La", 0.0993, 0.5967, 0.2189], ["O", 0.1725, 0.8654, 0.6905], ["La", 0.5724, 0.8734, 0.4857], ["La", 0.1488, 0.6996, 0.8199], ["O", 0.2252, 0.6083, 0.6292], ["O", 0.2131, 0.0204, 0.1819], ["O", 0.0691, 0.3858, 0.2273], ["O", 0.6262, 0.3432, 0.6702], ["O", 0.0048, 0.5568, 0.4016], ["O", 0.9858, 0.5989, 0.7577], ["La", 0.684, 0.9955, 0.7895], ["La", 0.4439, 0.1715, 0.9905], ["O", 0.2858, 0.143, 0.6421], ["O", 0.9093, 0.701, 0.1908], ["O", 0.762, 0.4901, 0.3027], ["La", 0.6407, 0.4297, 0.8694], ["O", 0.778, 0.2086, 0.1959], ["O", 0.4448, 0.367, 0.8641], ["O", 0.4946, 0.1097, 0.7955], ["O", 0.5535, 0.5173, 0.0603], ["La", 0.6288, 0.4857, 0.5136], ["P", 0.8615, 0.908, 0.524], ["O", 0.8306, 0.36, 0.8182], ["O", 0.1293, 0.1458, 0.8391], ["O", 0.303, 0.5391, 0.1941], ["O", 0.6399, 0.1061, 0.5813], ["O", 0.4197, 0.2971, 0.1568], ["La", 0.1415, 0.1743, 0.5], ["O", 0.618, 0.6877, 0.4513], ["La", 0.3763, 0.0489, 0.2997], ["O", 0.8167, 0.9149, 0.3968], ["La", 0.7363, 0.604, 0.1178], ["O", 0.5153, 0.0381, 0.1432], ["O", 0.1928, 0.9895, 0.4376], ["O", 0.8621, 0.8691, 0.8107], ["O", 0.8218, 0.55, 0.5626], ["La", 0.3385, 0.9843, 0.7495], ["La", 0.8021, 0.6892, 0.7294], ["La", 0.8078, 0.2522, 0.6518], ["La", 0.8352, 0.6646, 0.3861], ["O", 0.2354, 0.4135, 0.5283], ["La", 0.4653, 0.6857, 0.734], ["O", 0.3154, 0.5956, 0.4356], ["O", 0.1204, 0.3694, 0.8116], ["O", 0.418, 0.503, 0.6049], ["O", 0.1561, 0.7854, 0.2809], ["La", 0.4641, 0.6694, 0.2683], ["O", 0.7018, 0.2593, 0.4384], ["La", 0.8921, 0.8357, 0.0111]]}, "structure_after_r2scan": {"lattice_angstrom": [[11.899, 0.403, -0.111], [0.403, 11.287, 0.039], [-0.111, 0.039, 11.531]], "sites_fractional": [["O", 0.7866, 0.8438, 0.5564], ["La", 0.2389, 0.8307, 0.5136], ["P", 0.1439, 0.2453, 0.8453], ["O", 0.5186, 0.2968, 0.4687], ["La", 0.4555, 0.268, 0.6993], ["La", 0.3884, 0.5231, 0.0378], ["O", 0.5943, 0.12, 0.3576], ["O", 0.6345, 0.7575, 0.2262], ["O", 0.0876, 0.8814, 0.9259], ["O", 0.3945, 0.843, 0.648], ["La", 0.8971, 0.3428, 0.3341], ["O", 0.0665, 0.2394, 0.9528], ["La", 0.9968, 0.9783, 0.7665], ["O", 0.3776, 0.7308, 0.1365], ["La", 0.0288, 0.9882, 0.2852], ["La", 0.5222, 0.8226, 0.0369], ["La", 0.6233, 0.32, 0.2164], ["O", 0.2664, 0.21, 0.8854], ["La", 0.8497, 0.206, 0.0247], ["O", 0.0412, 0.1962, 0.308], ["P", 0.2985, 0.5368, 0.5592], ["La", 0.0217, 0.4986, 0.5844], ["O", 0.7222, 0.39, 0.0659], ["O", 0.4163, 0.8809, 0.4084], ["O", 0.4955, 0.5015, 0.2249], ["O", 0.8405, 0.1083, 0.8253], ["O", 0.6313, 0.5739, 0.7227], ["O", 0.3742, 0.9377, 0.9448], ["P", 0.6145, 0.1936, 0.4675], ["O", 0.9003, 0.0273, 0.5692], ["La", 0.9728, 0.4718, 0.9291], ["O", 0.8122, 0.6056, 0.9347], ["O", 0.0682, 0.6356, 0.0033], ["O", 0.264, 0.2346, 0.3466], ["O", 0.6614, 0.1357, 0.0213], ["O", 0.9844, 0.8353, 0.481], ["O", 0.3189, 0.6519, 0.8885], ["O", 0.9027, 0.004, 0.1136], ["La", 0.708, 0.0014, 0.1933], ["La", 0.1525, 0.2599, 0.1607], ["La", 0.3591, 0.3968, 0.3293], ["La", 0.2283, 0.8694, 0.0715], ["O", 0.9741, 0.309, 0.5421], ["O", 0.7111, 0.8762, 0.0224], ["O", 0.6128, 0.8289, 0.7526], ["La", 0.072, 0.5953, 0.2098], ["O", 0.1632, 0.8806, 0.691], ["La", 0.563, 0.8881, 0.5564], ["La", 0.1431, 0.7017, 0.8202], ["O", 0.2129, 0.6206, 0.6229], ["O", 0.2187, 0.0491, 0.1695], ["O", 0.9885, 0.4, 0.1445], ["O", 0.6446, 0.3309, 0.6889], ["O", 0.9868, 0.5404, 0.3866], ["O", 0.9883, 0.6009, 0.7553], ["La", 0.6887, 0.9937, 0.8525], ["La", 0.4553, 0.1565, 0.0029], ["O", 0.3269, 0.1475, 0.6157], ["O", 0.8801, 0.6833, 0.1917], ["O", 0.7337, 0.4946, 0.3209], ["La", 0.6549, 0.4307, 0.8729], ["O", 0.7918, 0.2053, 0.2206], ["O", 0.474, 0.359, 0.91], ["O", 0.4994, 0.0999, 0.8065], ["O", 0.5527, 0.614, 0.9702], ["La", 0.6415, 0.4876, 0.5407], ["P", 0.8765, 0.9165, 0.4983], ["O", 0.8448, 0.3534, 0.836], ["O", 0.1122, 0.1521, 0.7533], ["O", 0.237, 0.4533, 0.1787], ["O", 0.6117, 0.1127, 0.5745], ["O", 0.434, 0.2563, 0.1815], ["La", 0.1583, 0.1923, 0.5062], ["O", 0.6042, 0.693, 0.4842], ["La", 0.3779, 0.0604, 0.2995], ["O", 0.8314, 0.9487, 0.3736], ["La", 0.7216, 0.595, 0.1154], ["O", 0.5043, 0.9973, 0.1528], ["O", 0.1795, 0.0036, 0.4304], ["O", 0.8637, 0.8561, 0.8258], ["O", 0.8219, 0.5546, 0.567], ["La", 0.3139, 0.0067, 0.7633], ["La", 0.7915, 0.6892, 0.7393], ["La", 0.8277, 0.2416, 0.6683], ["La", 0.8104, 0.6748, 0.3866], ["O", 0.243, 0.4216, 0.5282], ["La", 0.4699, 0.6831, 0.7667], ["O", 0.3265, 0.6013, 0.4441], ["O", 0.1272, 0.3709, 0.7936], ["O", 0.4088, 0.5098, 0.6293], ["O", 0.0981, 0.8093, 0.2073], ["La", 0.4802, 0.6981, 0.3156], ["O", 0.7245, 0.2589, 0.4612], ["La", 0.9178, 0.8106, 0.0254]]}, "run_times": ["r²SCAN and HSE06 on the channel's crystal in our DFT code (8 atoms): 40 s on 16 vCPUs (AMD EPYC).", "melt, quench and vibrations of the glass with PET-MAD, 6 runs (94 atoms): 1,157 to 1,229 s each on 4 vCPUs (Intel Xeon).", "r²SCAN relaxation of the glass in our DFT code, 6 runs (94 atoms): 262 to 1,426 s each on 16 vCPUs (AMD EPYC, Intel Xeon).", "levels of the glass in our DFT code, once with HSE06 and twice with dielectric-dependent PBE0, 6 runs (94 atoms): 282 to 697 s each on 16 vCPUs (AMD EPYC, Intel Xeon).", "melt and quench of the insulator on the channel with PET-MAD, 10 runs (208 atoms): 437 to 889 s each on 16 vCPUs (AMD EPYC, Intel Xeon).", "r²SCAN relaxation of the stack in our DFT code, 10 runs (208 atoms): 221 to 964 s each on 16 vCPUs (AMD EPYC, Intel Xeon)."]}